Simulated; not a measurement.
{"formula": "RbEuAsS3", "space_group": "P2_1/c", "property": "magnetic ground state among collinear orders", "method": {"name": "r²SCAN+rVV10", "program": "dft", "known_error": "On compounds whose moments are Eu's in our tests, it told rightly whether a magnet has a net moment or is an antiferromagnet in 40 of 65, gave a net moment to 25 of the 51 antiferromagnets, and gave moments to all 6 that have no magnetic order. Its competing phases and elements may have used one too. Put on one zero, their energies agreed within 0.13 meV per atom in nine of ten, but about one magnetic run in fifty ended in another state."}, "notes": ["The moments are spins alone, and a site's is that within a sphere whose radius is about 0.4 of its atom's shortest bond.", "r²SCAN can make the volume of a compound of divalent Eu 5% too small.", "r²SCAN puts europium's filled 4f states too high, so the real gap may be much wider than r²SCAN's."], "caution": "Some of these results are doubtful; see the notes after them.", "values": {"magnetic_order": "ferromagnetic", "kind_of_order_is_decided_in_this_method": false, "net_moment_μB_per_formula_unit": 7.0, "magnetisation_T": 0.52, "site_moments_μB": {"Eu": 6.82}, "list_of_orders": [{"order": "parallel spins", "energy_meV_per_magnetic_atom": 0}, {"order": "spins opposed in none of the Eu–Eu pairs at 3.78 Å, none at 4.37 Å, none at 5.91 Å, none at 6.29 Å and all at 8.82 Å", "energy_meV_per_magnetic_atom": 0.1}, {"order": "spins opposed in none of the Eu–Eu pairs at 3.78 Å, all at 4.37 Å, all at 5.91 Å, all at 6.29 Å and none at 8.82 Å", "energy_meV_per_magnetic_atom": 0.4}, {"order": "spins opposed in none of the Eu–Eu pairs at 3.78 Å, all at 4.37 Å, all at 5.91 Å, all at 6.29 Å and all at 8.82 Å", "energy_meV_per_magnetic_atom": 0.4}]}, "structure": {"cell": {"a": 9.066, "b": 8.265, "c": 8.678, "beta": 105.01}, "sites": [["Rb", "4e", 0.0928, 0.0725, 0.2245], ["Eu", "4e", 0.4352, 0.7175, 0.467], ["As", "4e", 0.2742, 0.0499, 0.6455], ["S", "4e", 0.166, 0.6907, 0.072], ["S", "4e", 0.2521, 0.0859, 0.8946], ["S", "4e", 0.4708, 0.0181, 0.2821]], "relaxed_in": "r²SCAN+rVV10", "starting_structure": "a measured one from the Crystallography Open Database"}, "ground_state": {"method": "r²SCAN+rVV10", "program": "dft", "energy_above_hull_meV_per_atom": 12}, "notes_on_the_results": {"notes": ["By their coarse meshes of k-points, the list's energies can be several meV off.", "The lowest orders that were compared lie within 1 meV per magnetic atom of each other, so in this method the crystal would order only below about 10 K, if at all, unless other pairs of spins couple more strongly.", "The magnetic order is undecided, since the lowest states are too close to rank with confidence. One of them has opposed spins and no net moment, and the values are for another. The pairs that S bridges at over 140° are Eu–S–Eu at 5.91 Å (157°) and 6.29 Å (164°).", "This is the lowest state found from 14 collinear starts. The list's distances and energies, per Eu, are from rougher runs with fewer k-points, on the structure relaxed from parallel spins. With the full k-points, and relaxed only where that promised a gain, the best other state lies 0.1 meV per Eu higher. In the rougher runs, an opposed order at +3.3 meV per Eu has a gap in r²SCAN+rVV10 that is 0.10 eV wider than parallel spins'. The list leaves out further states, from +0.8 up."]}}